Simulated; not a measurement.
{"series": "The ions of Pt(CO)2L (L neutral), in the gas", "what_changes": "the ligand L", "about": "These values are gathered from the members' own records, and the series may have further members that aren't given here. A pair of members is compared in the methods that have both. The methods disagree on it if two put it in opposite orders, each by more than any stated margin, and it's otherwise too close to tell if one is within that margin. Signs are counted likewise. A percentage is null where the mean size is within the margin. Agreement between methods doesn't show that they're right.", "quantities": [{"quantity": "the vertical ionisation energy, in eV", "methods_and_checks": ["Single points in PySCF, in a triple-zeta basis with diffuse functions (quadruple zeta for CCSD(T)), on ωB97X-D3(BJ) structures, with a shared spin–orbit shift and, unless the value is vertical, zero-point energy. A member may never have been made. The check that follows covers only the members that are marked as within it. On 24 measured vertical ionisation energies of transition metals' compounds (d⁰ and d¹⁰ halides and oxides, metallocenes and two carbonyls), ωB97M-V is off by a mean of 0.22 eV (2.3%), which passes the limit of 5% that was set beforehand, as do its trends."], "members": [{"member": "Pt(C2H4)(CO)2 (L = C2H4, ethylene)", "ωB97M-V": 9.13, "PBE0-D3(BJ)": 9.2, "r²SCAN-D4": 9.24, "B2GP-PLYP-D3(BJ)": 9.38, "CCSD(T)": 9.21}, {"member": "Pt(vtms)(CO)2 (L = vtms, vinyltrimethylsilane)", "ωB97M-V": 8.77, "PBE0-D3(BJ)": 8.7, "r²SCAN-D4": 8.63, "B2GP-PLYP-D3(BJ)": 8.98}, {"member": "Pt(C2Me2)(CO)2 (L = C2Me2, 2-butyne)", "ωB97M-V": 8.31, "PBE0-D3(BJ)": 8.28, "r²SCAN-D4": 8.21, "B2GP-PLYP-D3(BJ)": 8.38}, {"member": "Pt(CO)3 (L = CO, carbonyl)", "ωB97M-V": 9.28, "PBE0-D3(BJ)": 9.4, "r²SCAN-D4": 9.47, "B2GP-PLYP-D3(BJ)": 9.51, "CCSD(T)": 9.32}, {"member": "Pt(CO)2(CNMe) (L = CNMe, methyl isocyanide)", "ωB97M-V": 8.18, "PBE0-D3(BJ)": 8.27, "r²SCAN-D4": 8.29, "B2GP-PLYP-D3(BJ)": 8.41, "CCSD(T)": 8.24}, {"member": "Pt(CO)2(PF3) (L = PF3, trifluorophosphine)", "ωB97M-V": 9.27, "PBE0-D3(BJ)": 9.31, "r²SCAN-D4": 9.28, "B2GP-PLYP-D3(BJ)": 9.45}, {"member": "Pt(CO)2(PH3) (L = PH3, phosphine)", "ωB97M-V": 8.41, "PBE0-D3(BJ)": 8.45, "r²SCAN-D4": 8.47, "B2GP-PLYP-D3(BJ)": 8.57, "CCSD(T)": 8.45}, {"member": "Pt(CO)2(PMe3) (L = PMe3, trimethylphosphine)", "ωB97M-V": 7.74, "PBE0-D3(BJ)": 7.71, "r²SCAN-D4": 7.69, "B2GP-PLYP-D3(BJ)": 7.85}, {"member": "Pt(CO)2(NH3) (L = NH3, ammine)", "ωB97M-V": 8.22, "PBE0-D3(BJ)": 8.32, "r²SCAN-D4": 8.36, "B2GP-PLYP-D3(BJ)": 8.55, "CCSD(T)": 8.41}, {"member": "Pt(CO)2(NMe3) (L = NMe3, trimethylamine)", "ωB97M-V": 7.99, "PBE0-D3(BJ)": 7.93, "r²SCAN-D4": 7.87, "B2GP-PLYP-D3(BJ)": 8.18}, {"member": "Pt(CO)2(py) (L = py, pyridine)", "note": "In r²SCAN-D4, Pt(CO)2(py)⁺ at the neutral's structure slid away from the electronic state that it started in.", "ωB97M-V": 7.85, "PBE0-D3(BJ)": 7.91, "r²SCAN-D4": 7.93, "B2GP-PLYP-D3(BJ)": 8.12}, {"member": "Pt(CO)2(NCMe) (L = NCMe, acetonitrile)", "note": "Pt(CO)2(NCMe) has 1 further Pt–C contact at a bonding distance (2.07 Å).", "ωB97M-V": 8.85, "PBE0-D3(BJ)": 8.92, "r²SCAN-D4": 8.94, "B2GP-PLYP-D3(BJ)": 9.1, "CCSD(T)": 8.91}, {"member": "Pt(CO)2(OH2) (L = OH2, aqua)", "ωB97M-V": 8.59, "PBE0-D3(BJ)": 8.78, "r²SCAN-D4": 8.91, "B2GP-PLYP-D3(BJ)": 9.01, "CCSD(T)": 8.9}, {"member": "Pt(CO)2(thf) (L = thf, tetrahydrofuran)", "ωB97M-V": 8.38, "PBE0-D3(BJ)": 8.39, "r²SCAN-D4": 8.33, "B2GP-PLYP-D3(BJ)": 8.75}, {"member": "Pt(CO)2(SMe2) (L = SMe2, dimethyl sulfide)", "ωB97M-V": 8.1, "PBE0-D3(BJ)": 8.05, "r²SCAN-D4": 7.99, "B2GP-PLYP-D3(BJ)": 8.26}], "agreement": {"margin": 0.05, "all methods": {"on_each_member's_sign": {"agree": 15, "disagree": 0}, "on_each_pair's_order": {"agree": 93, "disagree": 5, "too_close_to_tell": 7}}, "PBE0-D3(BJ) against ωB97M-V": {"on_each_member's_sign": {"agree": 15, "disagree": 0}, "on_each_pair's_order": {"agree": 98, "disagree": 1, "too_close_to_tell": 6}, "mean_difference": 0.0367, "mean_absolute_difference_in_changes_between_members_as_percent_of_their_mean_size": 14.9}, "r²SCAN-D4 against ωB97M-V": {"on_each_member's_sign": {"agree": 15, "disagree": 0}, "on_each_pair's_order": {"agree": 94, "disagree": 4, "too_close_to_tell": 7}, "mean_difference": 0.036, "mean_absolute_difference_as_percent_of_the_mean_size": 1.3, "mean_absolute_difference_in_changes_between_members_as_percent_of_their_mean_size": 26.1}, "B2GP-PLYP-D3(BJ) against ωB97M-V": {"on_each_member's_sign": {"agree": 15, "disagree": 0}, "on_each_pair's_order": {"agree": 98, "disagree": 1, "too_close_to_tell": 6}, "mean_difference": 0.229, "mean_absolute_difference_as_percent_of_the_mean_size": 2.7, "mean_absolute_difference_in_changes_between_members_as_percent_of_their_mean_size": 18.5}, "CCSD(T) against ωB97M-V": {"on_each_member's_sign": {"agree": 7, "disagree": 0}, "on_each_pair's_order": {"agree": 18, "disagree": 0, "too_close_to_tell": 3}, "mean_difference": 0.111, "mean_absolute_difference_as_percent_of_the_mean_size": 1.3, "mean_absolute_difference_in_changes_between_members_as_percent_of_their_mean_size": 20.3}}}, {"quantity": "the adiabatic ionisation energy, in eV", "methods_and_checks": ["Single points in PySCF, in a triple-zeta basis with diffuse functions (quadruple zeta for CCSD(T)), on ωB97X-D3(BJ) structures, with a shared spin–orbit shift and, unless the value is vertical, zero-point energy. A member may never have been made. Each ion has the lowest form that any start reached. Other isomers weren't searched for, and may lie lower. The check that follows covers only the members that are marked as within it. On 23 measured adiabatic ionisation energies of transition metals' compounds (small oxides, carbonyls, Cp compounds and three monofluorides), ωB97M-V is off by a mean of 0.22 eV (2.9%), which passes the limit of 5% that was set beforehand, as do its trends."], "members": [{"member": "Pt(C2H4)(CO)2 (L = C2H4, ethylene)", "ωB97M-V": 8.3, "PBE0-D3(BJ)": 8.43, "r²SCAN-D4": 8.52, "B2GP-PLYP-D3(BJ)": 8.55, "CCSD(T)": 8.41}, {"member": "Pt(vtms)(CO)2 (L = vtms, vinyltrimethylsilane)", "ωB97M-V": 7.99, "PBE0-D3(BJ)": 8.06, "r²SCAN-D4": 8.1, "B2GP-PLYP-D3(BJ)": 8.24}, {"member": "Pt(C2Me2)(CO)2 (L = C2Me2, 2-butyne)", "ωB97M-V": 7.99, "PBE0-D3(BJ)": 8.02, "r²SCAN-D4": 8.02, "B2GP-PLYP-D3(BJ)": 8.13}, {"member": "Pt(CO)3 (L = CO, carbonyl)", "note": "It's within the check.", "ωB97M-V": 8.4, "PBE0-D3(BJ)": 8.57, "r²SCAN-D4": 8.72, "B2GP-PLYP-D3(BJ)": 8.66, "CCSD(T)": 8.45}, {"member": "Pt(CO)2(CNMe) (L = CNMe, methyl isocyanide)", "ωB97M-V": 7.32, "PBE0-D3(BJ)": 7.47, "r²SCAN-D4": 7.59, "B2GP-PLYP-D3(BJ)": 7.58, "CCSD(T)": 7.39}, {"member": "Pt(CO)2(PF3) (L = PF3, trifluorophosphine)", "ωB97M-V": 8.32, "PBE0-D3(BJ)": 8.36, "r²SCAN-D4": 8.41, "B2GP-PLYP-D3(BJ)": 8.49}, {"member": "Pt(CO)2(PH3) (L = PH3, phosphine)", "ωB97M-V": 7.63, "PBE0-D3(BJ)": 7.7, "r²SCAN-D4": 7.78, "B2GP-PLYP-D3(BJ)": 7.8, "CCSD(T)": 7.69}, {"member": "Pt(CO)2(PMe3) (L = PMe3, trimethylphosphine)", "ωB97M-V": 6.92, "PBE0-D3(BJ)": 6.92, "r²SCAN-D4": 6.96, "B2GP-PLYP-D3(BJ)": 7.06}, {"member": "Pt(CO)2(NH3) (L = NH3, ammine)", "ωB97M-V": 7.29, "PBE0-D3(BJ)": 7.43, "r²SCAN-D4": 7.55, "B2GP-PLYP-D3(BJ)": 7.6, "CCSD(T)": 7.42}, {"member": "Pt(CO)2(NMe3) (L = NMe3, trimethylamine)", "ωB97M-V": 7.02, "PBE0-D3(BJ)": 7.14, "r²SCAN-D4": 7.24, "B2GP-PLYP-D3(BJ)": 7.3}, {"member": "Pt(CO)2(py) (L = py, pyridine)", "ωB97M-V": 6.89, "PBE0-D3(BJ)": 7.01, "r²SCAN-D4": 7.12, "B2GP-PLYP-D3(BJ)": 7.17}, {"member": "Pt(CO)2(NCMe) (L = NCMe, acetonitrile)", "note": "Pt(CO)2(NCMe) has 1 further Pt–C contact at a bonding distance (2.07 Å). Pt(CO)2(NCMe)⁺ has 1 stretched or broken Pt–C bond (3.20 Å). So this value isn't comparable with an intact ion's.", "ωB97M-V": 7.17, "PBE0-D3(BJ)": 7.32, "r²SCAN-D4": 7.45, "B2GP-PLYP-D3(BJ)": 7.41, "CCSD(T)": 7.27}, {"member": "Pt(CO)2(OH2) (L = OH2, aqua)", "note": "Pt(CO)2(OH2)⁺ keeps 1 imaginary mode, of up to 145i cm⁻¹, which pushing the atoms that way didn't remove.", "ωB97M-V": 7.75, "PBE0-D3(BJ)": 7.93, "r²SCAN-D4": 8.05, "B2GP-PLYP-D3(BJ)": 8.09, "CCSD(T)": 7.93}, {"member": "Pt(CO)2(thf) (L = thf, tetrahydrofuran)", "ωB97M-V": 7.25, "PBE0-D3(BJ)": 7.37, "r²SCAN-D4": 7.46, "B2GP-PLYP-D3(BJ)": 7.53}, {"member": "Pt(CO)2(SMe2) (L = SMe2, dimethyl sulfide)", "ωB97M-V": 7.29, "PBE0-D3(BJ)": 7.35, "r²SCAN-D4": 7.41, "B2GP-PLYP-D3(BJ)": 7.51}], "agreement": {"margin": 0.05, "all methods": {"on_each_member's_sign": {"agree": 15, "disagree": 0}, "on_each_pair's_order": {"agree": 91, "disagree": 0, "too_close_to_tell": 14}}, "PBE0-D3(BJ) against ωB97M-V": {"on_each_member's_sign": {"agree": 15, "disagree": 0}, "on_each_pair's_order": {"agree": 95, "disagree": 0, "too_close_to_tell": 10}, "mean_difference": 0.103, "mean_absolute_difference_in_changes_between_members_as_percent_of_their_mean_size": 10.4}, "r²SCAN-D4 against ωB97M-V": {"on_each_member's_sign": {"agree": 15, "disagree": 0}, "on_each_pair's_order": {"agree": 93, "disagree": 0, "too_close_to_tell": 12}, "mean_difference": 0.19, "mean_absolute_difference_as_percent_of_the_mean_size": 2.5, "mean_absolute_difference_in_changes_between_members_as_percent_of_their_mean_size": 18.0}, "B2GP-PLYP-D3(BJ) against ωB97M-V": {"on_each_member's_sign": {"agree": 15, "disagree": 0}, "on_each_pair's_order": {"agree": 95, "disagree": 0, "too_close_to_tell": 10}, "mean_difference": 0.239, "mean_absolute_difference_as_percent_of_the_mean_size": 3.2, "mean_absolute_difference_in_changes_between_members_as_percent_of_their_mean_size": 11.3}, "CCSD(T) against ωB97M-V": {"on_each_member's_sign": {"agree": 7, "disagree": 0}, "on_each_pair's_order": {"agree": 19, "disagree": 0, "too_close_to_tell": 2}, "mean_difference": 0.1, "mean_absolute_difference_as_percent_of_the_mean_size": 1.3, "mean_absolute_difference_in_changes_between_members_as_percent_of_their_mean_size": 9.3}}}, {"quantity": "the adiabatic electron affinity, in eV"}, {"quantity": "the peak of the total cross section for ionisation by electrons, in Å²", "methods_and_checks": ["The binary-encounter-Bethe (BEB) model, on PySCF's Hartree–Fock orbitals with its threshold moved to DFT's ionisation energy, or on G₀W₀'s levels from ωB97X-D3(BJ). Both have core potentials beyond Ne. On 1 measured peak cross section of a transition metal's compound, BEB on Hartree–Fock's levels is off by 0.30 Å² (2.0%), but that is too few to judge."], "members": [{"member": "Pt(C2H4)(CO)2 (L = C2H4, ethylene)", "BEB on Hartree–Fock's levels": 15.8, "BEB on G₀W₀'s levels": 18.6}, {"member": "Pt(vtms)(CO)2 (L = vtms, vinyltrimethylsilane)", "BEB on Hartree–Fock's levels": 27.0, "BEB on G₀W₀'s levels": 31.6}, {"member": "Pt(C2Me2)(CO)2 (L = C2Me2, 2-butyne)", "BEB on Hartree–Fock's levels": 20.2, "BEB on G₀W₀'s levels": 23.5}, {"member": "Pt(CO)3 (L = CO, carbonyl)", "BEB on Hartree–Fock's levels": 13.4, "BEB on G₀W₀'s levels": 15.5}, {"member": "Pt(CO)2(CNMe) (L = CNMe, methyl isocyanide)", "BEB on Hartree–Fock's levels": 17.6, "BEB on G₀W₀'s levels": 20.4}, {"member": "Pt(CO)2(PF3) (L = PF3, trifluorophosphine)", "BEB on Hartree–Fock's levels": 15.3, "BEB on G₀W₀'s levels": 18.3}, {"member": "Pt(CO)2(PH3) (L = PH3, phosphine)", "BEB on Hartree–Fock's levels": 15.5, "BEB on G₀W₀'s levels": 18.3}, {"member": "Pt(CO)2(PMe3) (L = PMe3, trimethylphosphine)", "BEB on Hartree–Fock's levels": 23.0, "BEB on G₀W₀'s levels": 27.1}, {"member": "Pt(CO)2(NH3) (L = NH3, ammine)", "BEB on Hartree–Fock's levels": 14.8, "BEB on G₀W₀'s levels": 17.4}, {"member": "Pt(CO)2(NMe3) (L = NMe3, trimethylamine)", "BEB on Hartree–Fock's levels": 21.6, "BEB on G₀W₀'s levels": 25.4}, {"member": "Pt(CO)2(py) (L = py, pyridine)", "BEB on Hartree–Fock's levels": 23.6, "BEB on G₀W₀'s levels": 27.2}, {"member": "Pt(CO)2(NCMe) (L = NCMe, acetonitrile)", "note": "Pt(CO)2(NCMe) has 1 further Pt–C contact at a bonding distance (2.07 Å).", "BEB on Hartree–Fock's levels": 16.5, "BEB on G₀W₀'s levels": 19.4}, {"member": "Pt(CO)2(OH2) (L = OH2, aqua)", "BEB on Hartree–Fock's levels": 13.9, "BEB on G₀W₀'s levels": 16.3}, {"member": "Pt(CO)2(thf) (L = thf, tetrahydrofuran)", "BEB on Hartree–Fock's levels": 22.3, "BEB on G₀W₀'s levels": 26.2}, {"member": "Pt(CO)2(SMe2) (L = SMe2, dimethyl sulfide)", "BEB on Hartree–Fock's levels": 20.3, "BEB on G₀W₀'s levels": 23.9}], "agreement": {"BEB on G₀W₀'s levels against BEB on Hartree–Fock's levels": {"on_each_member's_sign": {"agree": 15, "disagree": 0}, "on_each_pair's_order": {"agree": 104, "disagree": 0, "too_close_to_tell": 1}, "mean_difference": 3.22, "mean_absolute_difference_as_percent_of_the_mean_size": 17.2, "mean_absolute_difference_in_changes_between_members_as_percent_of_their_mean_size": 16.8}}}, {"quantity": "the mean static electronic polarisability, in Å³", "methods_and_checks": ["ωB97M-V without its VV10 term, in PySCF, with all electrons in x2c-TZVPPall and diffuse functions. The polarisability is the electronic part alone, from the dipole in small static fields. The check that follows covers only the members that are marked as within it. On 16 measured polarisabilities (of hydrides, halides, three metallocenes and OsO4), ωB97M-V is off by a mean of 0.31 Å³ (3.6%), which passes the limit of 6% that was set beforehand, as do its trends."], "members": [{"member": "Pt(C2H4)(CO)2 (L = C2H4, ethylene)", "ωB97M-V": 13.3}, {"member": "Pt(vtms)(CO)2 (L = vtms, vinyltrimethylsilane)", "ωB97M-V": 22.4}, {"member": "Pt(C2Me2)(CO)2 (L = C2Me2, 2-butyne)", "ωB97M-V": 17.1}, {"member": "Pt(CO)3 (L = CO, carbonyl)", "ωB97M-V": 12.1}, {"member": "Pt(CO)2(CNMe) (L = CNMe, methyl isocyanide)", "ωB97M-V": 15.5}, {"member": "Pt(CO)2(PF3) (L = PF3, trifluorophosphine)", "ωB97M-V": 13.4}, {"member": "Pt(CO)2(PH3) (L = PH3, phosphine)", "ωB97M-V": 14.4}, {"member": "Pt(CO)2(PMe3) (L = PMe3, trimethylphosphine)", "ωB97M-V": 19.9}, {"member": "Pt(CO)2(NH3) (L = NH3, ammine)", "ωB97M-V": 12.0}, {"member": "Pt(CO)2(NMe3) (L = NMe3, trimethylamine)", "ωB97M-V": 17.2}, {"member": "Pt(CO)2(py) (L = py, pyridine)", "ωB97M-V": 20.1}, {"member": "Pt(CO)2(NCMe) (L = NCMe, acetonitrile)", "note": "Pt(CO)2(NCMe) has 1 further Pt–C contact at a bonding distance (2.07 Å).", "ωB97M-V": 14.3}, {"member": "Pt(CO)2(OH2) (L = OH2, aqua)", "ωB97M-V": 11.5}, {"member": "Pt(CO)2(thf) (L = thf, tetrahydrofuran)", "ωB97M-V": 17.5}, {"member": "Pt(CO)2(SMe2) (L = SMe2, dimethyl sulfide)", "ωB97M-V": 17.4}]}]}